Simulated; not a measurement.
{"film": "amorphous In–Ga–Zn oxide (In:Ga:Zn = 3:1:2)", "defect": "one added H", "series": "Added H atoms in amorphous In–Ga–Zn oxide (In:Ga:Zn = 3:1:2), from site to site", "method": "Plane-wave PAW DFT in our DFT code, at the one k-point (¼, ¼, ¼) and at the film's own fixed lattice. r²SCAN found the structures, with the middle of a smooth cutoff at 330 eV in the searches and then at 540 eV. HSE06, DD-PBE0 and HISS are single points at those structures, at 510 eV. DD-PBE0 has 1/ε∞ = 0.26 of exact exchange, by the film's calculated ε∞, and HISS is a double range-separated hybrid. An even number of electrons was relaxed without spin, and then tested for a lower magnetic state in r²SCAN, but in the hybrids only at saddles with a narrow gap. \"HSE06, relaxed\" is no single point, but has each structure converged again in HSE06. At each charge DFT relaxed starting structures about the site, and for a full shell that stayed there a learned potential proposed more. The lowest form at the site was taken, which needn't be the lowest in the cell. Where hops were searched, it then settled, step by step, into any lower minimum that it reaches with its electrons kept, either over less than 0.2 eV or, if that minimum is no hop away, by a way no higher than its lowest hop. Values are for the settled form unless they say otherwise. H was searched throughout one sphere, of radius 3.5 Å about an O, so its forms lie at different places. At +1 it's a hydroxyl. At −1 it was searched as H⁻ on metal, and separately as a hydroxyl beside two electrons that metals trap within 4.2 Å of the H, and a level takes the lower of those in each method unless it says otherwise. That second search mostly began by drawing two metals together as the O between them made way. It had no learned potential, hops or settling, so how fast its form arises is unknown, and charge 0 wasn't started from it. A hop moves an O or H by over 1.5 Å to another site, or changes what an H is bonded to. It keeps any trapped electrons at every minimum and saddle on its way, and in r²SCAN has a barrier back of at least 0.15 eV. Its barrier is r²SCAN's highest saddle over the start, with no zero-point energy or correction for images. Where it has several, those within 0.1 eV of that one were tested too, and some lower ones, as where its prefactor is large. Its rate adds the waiting time over any of them that lengthens the wait by a quarter or more in some method. An untested one may still be the slowest. A rate is along that one way, and counts no time in any minimum but the start. A hop's end may fall further. A single hop may be undone, so these aren't the activation energies of diffusion. Climbing-image nudged elastic bands (NEBs) ran towards the likeliest neighbouring minima. A saddle was sought at each hump, and any that converged was relaxed down both sides, until saddles, or NEBs with no hump, joined the two ends, or a few rounds had run. The lowest hops found are given, with each sort of end in turn. Rates are from harmonic transition-state theory with quantum modes and no thermal expansion, times Skodje and Truhlar's tunnelling factor for a parabolic barrier. A prefactor is one saddle's rate divided by exp(−barrier/kT), so it includes the zero-point energy, which the barrier leaves out. Every method's rate has r²SCAN's prefactor, in which any other mode within 15 cm⁻¹ of zero counts as 15. The modes are the whole cell's, at the lower cutoff. Structures and charges are r²SCAN's. In, Ga and Zn count as bonded to O within 2.65, 2.35 and 2.5 Å, and to H within 2.45, 2.2 and 2.25. A bond to O is broken or made if it passes that by 0.15 Å on both sides. Coordinates are in Å from the O, the vacant site, the H or the middle of two H.", "film's_making": "The film is modelled by 7 cubic, periodic and stoichiometric cells of 168 atoms, with no surface and no hydrogen of their own. A learned potential cooled each from a melt, at 10 K/ps from 1,900 to 700 K, at no pressure. 1 more of this film's cells was dropped for beginning to crystallise. r²SCAN relaxed the cells to zero pressure, though a cube keeps a shear stress of about 1 GPa, and aged them: it put a vacancy (neutral, and +2) or a proton at each O, or a hydride beside each metal atom, relaxed, undid that and relaxed again, and kept any form that was over 0.04 eV lower with no O–O or metal–metal bond. A wider search can still find lower ones. A sputtered or ALD film isn't made so, and its structure may differ.", "known_errors": "At 34 sites r²SCAN's search was repeated with twice the effort and another seed. Of their 50 lowest barriers, 37 stayed within 0.05 eV. The rest moved by a median of 24%, and three several-fold, mostly as the defect began in another form. At the full cutoff and with opposite finite differences, 12 hops' r²SCAN prefactors moved by 0.08 of a decade (root mean square; 20%), but the harmonic approximation itself wasn't tested. Converged again in cells eight times as large, in r²SCAN at the lower cutoff, 61 barriers moved by 0.10 eV (root mean square; 12% of their mean), and most where the defect rearranges the film widely. Nine more had saddles whose filled level lay over r²SCAN's conduction edge or within 0.3 eV of it, and at least four of those ionised. Even with their electrons kept at the defect, the nine fell by 25% on average (17% in HSE06 at those structures), and two by over 75%. At the same structures, 31 r²SCAN barriers differed in VASP by 0.05 eV (root mean square; 6%). Against the RPA at the same structures, 36 barriers of defects with H were on average 12% lower in r²SCAN, and 7 to 8% in HSE06 and DD-PBE0, while HISS's scattered by 12%. For 24 of bare vacancies, the root mean square difference was 5% in HSE06 and DD-PBE0, 10% in r²SCAN and 14% in HISS. ", "lab_check": "We found no measurement of single hops in a film, or of H⁻'s, so only H⁺'s long-range diffusion was tested. For H⁺ in crystalline In₂O₃, HSE06's diffusivity at 450 °C was 6 times the measured one, within our bar of 30 times, but its activation energy was 44% (0.21 eV) too high, which misses our bar of 25%. In amorphous InGaZnO₄, HSE06's diffusivity (a geometric mean of eight cells) was off from four measured ones by a factor of 12 (from the logarithms' root mean square), within the bar of 30, being about 12 times too low at 100 °C and 19 times too high at 400. Its activation energy was 54% (0.44 eV) over the slope through those four, which misses the bar of 25%, and the other methods' were 46 to 68% over. The search was widened after the first comparison, in which HSE06 had a factor of 14 and 61%. The four are from one study, by way of a later paper's figure, of films rich in H whose ratio we took to be 1:1:1, and don't lie on one line: deuterium's slope up to 200 °C is 0.89 eV, and H's from 300 °C is 1.29. In crystalline ZnO, where we set no bar as measured slopes disagree, HSE06's diffusivity at 300 °C was about 85 times two measured ones, which traps may lower. Models of films' anneals and transistors' drift that were built on like calculations have missed their tests against measurements.", "cell": {"atoms": "In36 Ga12 Zn24 O96", "side_Å": 12.93, "film's_density_g/cm³": 6.19}, "site": "cell 4, site 155, an O that was chosen at random, apart from its cell's others", "charges": [{"charge": "+1", "start": {"hydrogen_is": "a hydroxyl", "hydrogen": [{"nearest_O_Å": 0.999, "next_O_Å": 1.68, "between_those_O_Å": 2.68, "nearest_O's_metals": "In at 2.20 Å (6 O), In at 2.23 Å (6 O), In at 2.27 Å (5 O)", "Bader_charge_e": 0.62}]}, "search": "16 relaxations at neighbouring places, 38 NEBs and 52 saddles", "hops": [{"hop": "the proton moves to another O", "saddles_on_the_way": 4, "at_the_highest": "a rearrangement on the way", "H_moves_Å": [2.28], "film's_change": {"furthest_move": "In by 1.94 Å", "move_over_0.5_Å": "3 In, 4 O and 2 Zn", "bonds_broken": "7 In–O, 1 Ga–O and 1 Zn–O", "bonds_made": "8 In–O and 2 Zn–O"}, "saddle": {"its_unstable_mode_moves_most": "In", "hydrogen": [{"nearest_O_Å": 1.048, "next_O_Å": 1.52, "between_those_O_Å": 2.54, "nearest_O's_metals": "In at 2.12 Å (6 O), Ga at 2.17 Å (5 O), In at 2.20 Å (6 O)", "Bader_charge_e": 0.64}], "moving_O's_metals": "Zn at 1.96 Å (5 O), In at 2.02 Å (5 O), In at 2.06 Å (5 O)", "atoms_within_3.5_Å_of_the_moving_O_xyz": "O 0.00 0.00 0.00; Zn -1.39 -0.16 -1.37; In -1.30 0.76 1.35; In 1.18 -1.64 -0.43; O -0.07 -1.73 -2.14; O -2.36 1.58 -0.39; O 0.55 1.39 2.54; O 2.62 -1.25 1.20; O -2.37 -1.04 1.85; In 1.48 2.68 1.06; O -2.71 -1.70 -0.73; O -0.05 2.37 -2.28; O 2.90 1.58 0.15; O 0.17 -3.33 0.46", "imaginary_wavenumber_cm⁻¹": 38}, "end": {"hydrogen_is": "a hydroxyl", "hydrogen": [{"nearest_O_Å": 1.021, "next_O_Å": 1.62, "between_those_O_Å": 2.61, "nearest_O's_metals": "In at 2.13 Å (6 O), Ga at 2.16 Å (5 O), In at 2.21 Å (6 O)", "Bader_charge_e": 0.64}]}, "end_over_the_start_eV": {"r²SCAN": 0.43, "HSE06": 0.47, "DD-PBE0": 0.49, "HISS": 0.65}, "barrier_eV": {"r²SCAN": 0.92, "HSE06": 0.98, "DD-PBE0": 0.99, "HISS": 1.12, "HSE06, relaxed": 0.96}, "barrier's_range_across_methods": {"eV": 0.21, "percent_of_their_mean": 21}, "zero-point_change_eV": -0.04, "rates": {"100 °C": {"prefactor_THz": 19.0, "log10_of_the_rate_per_second": {"r²SCAN": 0.9, "HSE06": 0.1, "DD-PBE0": 0.0, "HISS": -1.9, "HSE06, relaxed": 0.3}, "range_in_decades": 2.8, "H's_rate_over_D's": 1.4}, "250 °C": {"prefactor_THz": 15.0, "log10_of_the_rate_per_second": {"r²SCAN": 4.3, "HSE06": 3.8, "DD-PBE0": 3.7, "HISS": 2.3, "HSE06, relaxed": 3.9}, "range_in_decades": 2.0, "H's_rate_over_D's": 1.3}, "400 °C": {"prefactor_THz": 12.0, "log10_of_the_rate_per_second": {"r²SCAN": 6.2, "HSE06": 5.8, "DD-PBE0": 5.7, "HISS": 4.7, "HSE06, relaxed": 5.9}, "range_in_decades": 1.6, "H's_rate_over_D's": 1.2}}, "notes": ["At the end, relaxing in HSE06 led to another structure, with a move of 0.6 Å, so that has no value."]}, {"hop": "the proton moves to another O", "saddles_on_the_way": 2, "H_moves_Å": [1.52], "film's_change": {"furthest_move": "O by 1.26 Å", "move_over_0.5_Å": "2 O", "bonds_broken": "3 In–O and 1 Ga–O", "bonds_made": "2 In–O and 1 Zn–O"}, "saddle": {"its_unstable_mode_moves_most": "H", "hydrogen": [{"nearest_O_Å": 1.22, "next_O_Å": 1.25, "between_those_O_Å": 2.45, "nearest_O's_metals": "Zn at 2.03 Å (4 O), In at 2.17 Å (6 O), In at 2.40 Å (6 O)", "Bader_charge_e": 0.61}], "atoms_within_3.5_Å_of_the_moving_H_xyz": "H 0.00 0.00 0.00; O 1.19 -0.05 0.26; O -1.21 0.32 -0.01; In -0.65 0.80 2.05; O -0.02 -1.95 -1.30; In 1.75 -2.12 0.00; In -1.36 1.52 -1.86; O 0.23 2.65 -1.00; In 1.99 1.64 -1.26; Zn 2.39 0.61 1.76; O -1.70 -1.07 2.31; O 0.97 0.67 -2.85; Ga 0.69 -1.14 -2.86; In -3.08 -0.65 0.74", "imaginary_wavenumber_cm⁻¹": 1070}, "end": {"hydrogen_is": "a hydroxyl", "hydrogen": [{"nearest_O_Å": 0.997, "next_O_Å": 1.76, "between_those_O_Å": 2.72, "nearest_O's_metals": "Zn at 2.04 Å (4 O), In at 2.17 Å (6 O), In at 2.47 Å (6 O)", "Bader_charge_e": 0.62}]}, "end_over_the_start_eV": {"r²SCAN": 0.79, "HSE06": 0.79, "DD-PBE0": 0.79, "HISS": 0.82, "HSE06, relaxed": 0.77}, "barrier_eV": {"r²SCAN": 0.97, "HSE06": 1.02, "DD-PBE0": 1.03, "HISS": 1.12, "HSE06, relaxed": 1.0}, "barrier's_range_across_methods": {"eV": 0.15, "percent_of_their_mean": 15}, "zero-point_change_eV": -0.14, "rates": {"100 °C": {"prefactor_THz": 2300.0, "log10_of_the_rate_per_second": {"r²SCAN": 2.3, "HSE06": 1.6, "DD-PBE0": 1.5, "HISS": 0.3, "HSE06, relaxed": 1.9}, "range_in_decades": 2.0, "H's_rate_over_D's": 3.1}, "250 °C": {"prefactor_THz": 810.0, "log10_of_the_rate_per_second": {"r²SCAN": 5.6, "HSE06": 5.1, "DD-PBE0": 5.0, "HISS": 4.1, "HSE06, relaxed": 5.3}, "range_in_decades": 1.4, "H's_rate_over_D's": 2.4}, "400 °C": {"prefactor_THz": 470.0, "log10_of_the_rate_per_second": {"r²SCAN": 7.4, "HSE06": 7.1, "DD-PBE0": 7.0, "HISS": 6.3, "HSE06, relaxed": 7.2}, "range_in_decades": 1.1, "H's_rate_over_D's": 2.0}}}, {"hop": "the proton moves to another O", "saddles_on_the_way": 2, "H_moves_Å": [1.49], "film's_change": {"furthest_move": "O by 1.24 Å", "move_over_0.5_Å": "2 O", "bonds_broken": "2 In–O and 2 Ga–O", "bonds_made": "1 In–O and 1 Zn–O"}, "saddle": {"its_unstable_mode_moves_most": "H", "hydrogen": [{"nearest_O_Å": 1.211, "next_O_Å": 1.25, "between_those_O_Å": 2.38, "nearest_O's_metals": "In at 2.10 Å (6 O), In at 2.17 Å (6 O), Ga at 2.17 Å (5 O)", "Bader_charge_e": 0.6}], "atoms_within_3.5_Å_of_the_moving_H_xyz": "H 0.00 0.00 0.00; O -0.05 0.01 -1.21; O -0.05 0.60 1.09; In 0.13 2.06 -0.55; O 1.47 -1.69 0.11; Ga 1.98 -0.72 -1.46; In -1.90 -0.90 -1.67; In -1.74 -0.26 2.10; O -2.73 -0.27 0.21; O 2.29 1.12 -1.52; Ga 0.38 -3.11 -0.13; In 1.08 0.99 2.90; O -1.95 2.65 0.02; O -1.10 -2.88 -1.22; O 2.83 0.34 1.72; O 1.73 3.00 0.46", "imaginary_wavenumber_cm⁻¹": 1056}, "end": {"hydrogen_is": "a hydroxyl", "hydrogen": [{"nearest_O_Å": 0.983, "next_O_Å": 1.88, "between_those_O_Å": 2.78, "nearest_O's_metals": "In at 2.11 Å (6 O), In at 2.14 Å (5 O)", "Bader_charge_e": 0.59}]}, "end_over_the_start_eV": {"r²SCAN": 0.79, "HSE06": 0.74, "DD-PBE0": 0.73, "HISS": 0.66, "HSE06, relaxed": 0.74}, "barrier_eV": {"r²SCAN": 1.06, "HSE06": 1.05, "DD-PBE0": 1.06, "HISS": 1.09, "HSE06, relaxed": 1.07}, "barrier's_range_across_methods": {"eV": 0.04, "percent_of_their_mean": 4}, "zero-point_change_eV": -0.1, "rates": {"100 °C": {"prefactor_THz": 91.0, "log10_of_the_rate_per_second": {"r²SCAN": -0.4, "HSE06": -0.3, "DD-PBE0": -0.4, "HISS": -0.8, "HSE06, relaxed": -0.4}, "range_in_decades": 0.5, "H's_rate_over_D's": 4.8}, "250 °C": {"prefactor_THz": 28.0, "log10_of_the_rate_per_second": {"r²SCAN": 3.2, "HSE06": 3.3, "DD-PBE0": 3.2, "HISS": 2.9, "HSE06, relaxed": 3.2}, "range_in_decades": 0.4, "H's_rate_over_D's": 2.9}, "400 °C": {"prefactor_THz": 16.0, "log10_of_the_rate_per_second": {"r²SCAN": 5.3, "HSE06": 5.3, "DD-PBE0": 5.3, "HISS": 5.0, "HSE06, relaxed": 5.2}, "range_in_decades": 0.3, "H's_rate_over_D's": 2.3}}}]}, {"charge": "−1", "start": {"hydrogen_is": "H on metal", "hydrogen": [{"nearest_O_Å": 2.22, "its_metals": "Zn at 1.78 Å (4 O), In at 1.81 Å (5 O)", "Bader_charge_e": -0.44}]}, "search": "22 relaxations at neighbouring places, 15 NEBs and 22 saddles", "ionising": "It can give electrons to the conduction band, as it becomes a hydroxyl. In r²SCAN the lowest such way found has its top 0.95 eV over the start. That is only an upper bound, and has no rate, since the band lies well over its true edge at this k-point.", "hops": [{"hop": "H moves among the metals", "saddles_on_the_way": 4, "H_moves_Å": [3.16], "film's_change": {"furthest_move": "O by 1.35 Å", "move_over_0.5_Å": "1 O and 1 In", "bonds_broken": "2 In–O, 1 Ga–O and 1 Zn–O", "bonds_made": "2 In–O"}, "saddle": {"its_unstable_mode_moves_most": "H", "hydrogen": [{"nearest_O_Å": 2.29, "its_metals": "Zn at 1.69 Å (4 O), Zn at 1.77 Å (4 O)", "Bader_charge_e": -0.44}], "atoms_within_3.5_Å_of_the_moving_H_xyz": "H 0.00 0.00 0.00; Zn 0.81 -0.72 1.30; Zn 1.08 1.37 -0.32; O 0.35 0.88 -2.09; O 1.14 1.18 1.80; O -1.75 -1.19 -1.34; O 0.28 -2.54 0.34; In 0.15 -1.92 -1.76; Zn -1.56 0.63 -2.15; O -2.41 -0.73 1.50; O 2.80 -1.39 0.69; In -1.99 -2.56 0.43; O 0.02 -1.37 3.04; O -2.32 2.13 -1.15; O 3.04 1.39 -0.41; In -3.20 1.01 0.57; O 0.54 3.36 0.09; In -0.12 2.78 2.07", "imaginary_wavenumber_cm⁻¹": 112}, "end": {"hydrogen_is": "H on metal", "hydrogen": [{"nearest_O_Å": 2.5, "its_metals": "Zn at 1.77 Å (4 O), Zn at 1.95 Å (4 O), In at 2.04 Å (5 O)", "Bader_charge_e": -0.48}]}, "end_over_the_start_eV": {"r²SCAN": 0.34, "HSE06": 0.36, "DD-PBE0": 0.36, "HISS": 0.36, "HSE06, relaxed": 0.38}, "barrier_eV": {"r²SCAN": 0.7, "HSE06": 0.73, "DD-PBE0": 0.73, "HISS": 0.73, "HSE06, relaxed": 0.75}, "barrier's_range_across_methods": {"eV": 0.05, "percent_of_their_mean": 7}, "zero-point_change_eV": -0.02, "other_saddles_that_slow_it": [{"over_r²SCAN's_highest_eV": {"r²SCAN": -0.08, "HSE06": -0.02, "DD-PBE0": -0.01, "HISS": 0.1}, "imaginary_wavenumber_cm⁻¹": 171, "zero-point_change_eV": -0.04, "prefactor_THz": {"100 °C": 14.0, "250 °C": 11.0, "400 °C": 10.0}}], "rates": {"100 °C": {"prefactor_THz": 14.0, "log10_of_the_rate_per_second": {"HSE06": 3.0, "DD-PBE0": 3.0, "HISS": 1.9, "HSE06, relaxed": 2.8}, "range_in_decades": 1.2, "H's_rate_over_D's": 1.1}, "250 °C": {"prefactor_THz": 12.0, "log10_of_the_rate_per_second": {"HSE06": 5.8, "DD-PBE0": 5.8, "HISS": 5.0, "HSE06, relaxed": 5.6}, "range_in_decades": 0.8, "H's_rate_over_D's": 1.1}, "400 °C": {"prefactor_THz": 12.0, "log10_of_the_rate_per_second": {"HSE06": 7.3, "DD-PBE0": 7.3, "HISS": 6.7, "HSE06, relaxed": 7.2}, "range_in_decades": 0.6, "H's_rate_over_D's": 1.1}}, "notes": ["At the saddle, in r²SCAN, the highest filled level lies over the conduction edge or within 0.3 eV of it, so in a larger cell the band may take its electrons.", "Its rates, and H's over D's (in r²SCAN), count the other saddle given too, while the barrier and the prefactor beside them are those of r²SCAN's highest alone. A height over it is from single points at both saddles, as the search left them, with spin tested only at a narrow gap. Relaxed HSE06 takes HSE06's."]}, {"hop": "H moves among the metals", "saddles_on_the_way": 1, "H_moves_Å": [3.83], "film's_change": {"furthest_move": "O by 1.24 Å", "move_over_0.5_Å": "1 O and 1 In", "bonds_broken": "1 In–O and 1 Zn–O", "bonds_made": "1 In–O and 1 Ga–O"}, "saddle": {"its_unstable_mode_moves_most": "H", "hydrogen": [{"nearest_O_Å": 2.236, "its_metals": "Zn at 1.59 Å (4 O), In at 2.16 Å (6 O), In at 2.45 Å (5 O)", "Bader_charge_e": -0.4}], "atoms_within_3.5_Å_of_the_moving_H_xyz": "H 0.00 0.00 0.00; Zn -0.54 -1.20 0.90; In 2.03 -0.49 -0.58; O 0.46 -0.36 -2.16; O -1.47 0.80 1.71; O 1.81 1.61 -0.32; In -0.03 2.26 0.93; O -1.15 2.07 -0.84; O 1.44 -1.79 1.04; O -1.34 -2.39 -0.54; Ga -0.65 -1.79 -2.13; In -2.75 1.04 0.07; O -0.97 -1.83 2.69", "imaginary_wavenumber_cm⁻¹": 89}, "end": {"hydrogen_is": "H on metal", "hydrogen": [{"nearest_O_Å": 2.503, "its_metals": "Zn at 1.56 Å (3 O)", "Bader_charge_e": -0.41}]}, "end_over_the_start_eV": {"r²SCAN": 0.3, "HSE06": 0.35, "DD-PBE0": 0.34, "HISS": 0.33, "HSE06, relaxed": 0.36}, "barrier_eV": {"r²SCAN": 0.9, "HSE06": 0.94, "DD-PBE0": 0.94, "HISS": 0.94, "HSE06, relaxed": 0.97}, "barrier's_range_across_methods": {"eV": 0.07, "percent_of_their_mean": 7}, "zero-point_change_eV": -0.01, "rates": {"100 °C": {"prefactor_THz": 7.1, "log10_of_the_rate_per_second": {"r²SCAN": 0.7, "HSE06": 0.1, "DD-PBE0": 0.1, "HISS": 0.1, "HSE06, relaxed": -0.2}, "range_in_decades": 0.9, "H's_rate_over_D's": 1.1}, "250 °C": {"prefactor_THz": 7.1, "log10_of_the_rate_per_second": {"r²SCAN": 4.2, "HSE06": 3.8, "DD-PBE0": 3.8, "HISS": 3.8, "HSE06, relaxed": 3.5}, "range_in_decades": 0.6, "H's_rate_over_D's": 1.1}, "400 °C": {"prefactor_THz": 7.2, "log10_of_the_rate_per_second": {"r²SCAN": 6.1, "HSE06": 5.8, "DD-PBE0": 5.8, "HISS": 5.8, "HSE06, relaxed": 5.6}, "range_in_decades": 0.5, "H's_rate_over_D's": 1.1}}}]}], "note_on_the_runs": "A run of rough relaxations has up to four, with the time of all and the steps of the longest.", "run_times": ["rough r²SCAN relaxations of a search, in our DFT code, 11 runs (169 atoms): 140 to 572 s each on 8 vCPUs (AMD EPYC).", "rough r²SCAN bands, with their saddles and descents, in our DFT code, 53 runs (169 atoms): 148 to 4,915 s each on 8 vCPUs (AMD EPYC, Intel Xeon).", "r²SCAN saddle search and single point, in our DFT code, 6 runs (169 atoms): 265 to 543 s each on 8 vCPUs (AMD EPYC).", "single points in HSE06, DD-PBE0, HISS, with the search for lower states, in our DFT code, 10 runs (169 atoms): 38 to 130 s each on one H200.", "HSE06 saddle search and single point, in our DFT code, 5 runs (169 atoms): 28 to 37 s each on one H200.", "r²SCAN relaxation and single point, in our DFT code, 5 runs (169 atoms): 245 to 343 s each on 8 vCPUs (AMD EPYC).", "HSE06 relaxation and single point, in our DFT code, 5 runs (169 atoms): 24 to 34 s each on one H200.", "the whole cell's rough r²SCAN force constants, by finite differences, in our DFT code, 7 runs (169 atoms): 164 to 212 s each on one H200.", "the whole cell's rough r²SCAN force constants, by finite differences, in our DFT code, 2 runs (169 atoms): 192 to 214 s each on one H100.", "single points in r²SCAN, HSE06, DD-PBE0, HISS, with the search for lower states, in our DFT code, 4 runs (169 atoms): 42 to 110 s each on one H100."]}